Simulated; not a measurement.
{"formula": "BaAg12", "space_group": "I4/mmm", "property": "electric field gradients and quadrupole couplings", "method": {"name": "r²SCAN", "program": "dft", "known_error": "In our tests on 74 crystals, 83 quadrupole couplings of various elements lay typically 10% from the measured ones, and within 25% four times in five, though small ones can be far off."}, "caution": "Some of these results are doubtful; see the notes after them.", "structure": {"cell": {"a": 9.648, "c": 5.544}, "sites": [["Ba", "2a", 0, 0, 0], ["Ag", "8f", 0.25, 0.25, 0.25], ["Ag", "8i", 0.3556, 0, 0], ["Ag", "8j", 0.2696, 0.5, 0]], "relaxed_in": "r²SCAN", "starting_structure": "a calculated one from the Alexandria database"}, "values": {"sites": null}, "ground_state": {"method": "r²SCAN", "program": "dft", "energy_above_hull_meV_per_atom": 19, "magnetic_order": "none"}, "notes_on_the_results": {"notes": ["The gradients are for atoms at rest. Vzz is the tensor's principal value of largest size, in 10²¹ V/m², and η its asymmetry. C_Q is the size of eQVzz/h, for ¹³⁷Ba, which has spin 3/2 and Q = +236 mb (Stone, IAEA, INDC(NDS)-0833, 2021). A site's number counts its element's sites in the structure's order. None is given as a value, since a gradient at Ba didn't settle.", "The gradient at Ba didn't settle, since its Vzz of about −0.44 changes by 0.44 on a coarser mesh of k-points.", "Vzz at other sites: Ag1 +8.43, Ag2 +5.56, Ag3 −7.60.", "At another element's site that isn't called unsure, a coarser mesh of k-points may change the gradient by up to a quarter, or by 0.04 × 10²¹ V/m² where it is small."]}, "run_times": {"this_property": ["r²SCAN single point with electric field gradients (13 atoms, 768 k-points): 18 s on 16 vCPUs (AMD EPYC).", "r²SCAN single point with electric field gradients (13 atoms, 360 k-points): 41 s on 4 vCPUs (AMD EPYC).", "Together these used 7.5 vCPU-minutes."]}}